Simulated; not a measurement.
{"material": "amorphous SiO₂/largely crystalline HfO₂ with an oxide layer of 75% Ga and 25% Al", "family": "dipole layers between amorphous silica and largely crystalline hafnia", "design": {"dopant": "Al", "codopant": "Ga", "share": 75}, "added_cations_1e14_per_cm2": {"Al": 1.81, "Ga": 5.44}, "method": "Learned potentials made this structure. NEP89 quenched the two films, and PET-MAD relaxed them, and then, with every mass set to 25 u, melted the middle of the stack at 5000 K, held it at 3200 K for 4.5 ps, cooled it to 1400 K in 9 ps and then to 100 K, and relaxed it. r²SCAN at 500 eV (PAW, Γ point, dipole correction) then relaxed it for up to 12 steps, towards 0.12 eV/Å. Atoms tagged 0 stayed where the potentials put them, and those tagged 2 moved as one body. The undoped stacks' and crystalline oxides' values were calculated beforehand in the DFT code, with the same PAW files. A threshold shift is the vacuum step of a blank, which is the same stack with a layer of HfO₂, less this stack's.", "check_against_measurements": "This method missed its check: for six elements, differences between mean shifts were 0.32 V off, where 0.25 was allowed and predicting no change gives 0.44. That supports a large change's direction, and not its size. The other quantities are unchecked. Measured with Al alone, in other stacks: +40 mV for each 10¹⁴/cm² (Suarez-Segovia et al., IEEE Electron Device Letters), and +0.12 V for 0.56 nm of its oxide (Zheng et al., IEEE Transactions on Electron Devices, 2022). No measured shift was compared for Ga.", "limits": "There is no silicon channel, gate metal or fixed charge, and the layer was put at the interface by hand. The potentials have no explicit long-range electrostatics. PET-MAD's energies favour large dipoles more than r²SCAN's do, so it probably exaggerates differences between layers. The slab's free faces can set its gap. The melt's height is fixed by an assumed volume for each oxide, which the added thickness mostly repeats.", "note": "This is one small glass. Its step scatters from glass to glass by 0.6 to 1.2 V, depending on the layer, so only the mean of many is a prediction. A state's shares are as the DFT code divides it among the atoms, and another division would give other shares.", "zero_of_the_shifts": "The blank only adds HfO₂ to HfO₂, which should shift nothing, yet its vacuum step lies 0.26 ± 0.05 V from that of the stack with no layer, for an unknown cause. So the zero of these shifts is unsure by about that much, and those from the blank were mostly more negative than the measured ones.", "threshold_shift_of_all_cells_V": {"mean": 0.098, "standard_error": 0.073, "cells": 128, "mean_from_the_stack_with_no_layer": 0.363}, "r2SCAN": {"vacuum_step_hafnia_less_silica_eV": -1.461, "slab_gap_eV": 4.108, "highest_filled_state_shares": {"O": 0.93, "Si": 0.0, "Hf": 0.01, "Ga": 0.05, "Al": 0.0}, "lowest_empty_state_shares": {"O": 0.54, "Si": 0.02, "Hf": 0.24, "Ga": 0.18, "Al": 0.02}, "threshold_shift_V": 0.687, "largest_force_left_eV_per_angstrom": 0.106, "dopants": {"Al": {"effective_coordination_number": 3.94, "oxygen_bond_angstrom": 1.767, "share_of_its_oxygens_on_Si": 0.12, "share_of_its_oxygens_on_Hf": 0.75}, "Ga": {"effective_coordination_number": 3.88, "oxygen_bond_angstrom": 1.866, "share_of_its_oxygens_on_Si": 0.35, "share_of_its_oxygens_on_Hf": 0.6}}, "Si_O_Si_bridges": 42, "oxygens_on_one_Si": 12, "O_O_bonds": 0}, "structure_from_the_learned_potentials": {"cell_angstrom": [10.5, 10.5, 29.0], "elements": "O O O O O O Si O O O O Si O Si O O O O O O Si Si O O O Si O O Si Si O O Si O O O Si Si O O O Si O Si O Si O O O O O Si Si Si O O Si Si O Si O Si O Si O O O Si O O O Si O O O Hf O O O Hf Hf Hf O O O Hf Hf O O O O O O O O O O O Hf O O Hf O Hf O Hf O O Hf Hf O O Hf O O Hf Hf Hf O O O O O Hf Hf Hf O O O O O O Hf O O O Hf Hf O O Hf Hf O O O O Ga O Ga O O O Ga Ga O O Al O Al O O Ga Ga O", "tags": "10001101011011010100010001101011110100110100101110011000110110110010001012112222121121221212222111111221211221212112211222212111121221121112221211111111111111111111", "positions_angstrom": [[3.267, 1.733, 12.296], [0.661, 9.747, 8.417], [6.392, 0.08, 6.152], [7.056, 6.276, 8.042], [1.66, 0.217, 13.683], [6.786, 4.387, 10.128], [3.548, 4.322, 8.664], [0.677, 1.334, 16.408], [1.014, 5.761, 5.794], [2.184, 8.607, 10.324], [9.345, 10.041, 15.299], [2.032, 4.522, 6.093], [3.24, 6.868, 11.832], [6.241, 9.323, 10.121], [0.21, 8.219, 6.299], [8.588, 1.903, 9.62], [8.786, 9.761, 7.142], [3.374, 5.32, 9.895], [6.623, 9.384, 8.566], [3.448, 2.837, 9.311], [7.683, 5.137, 8.973], [3.476, 8.367, 11.294], [4.848, 4.446, 7.694], [6.923, 8.059, 6.216], [3.56, 4.6, 5.441], [10.178, 6.642, 9.757], [5.16, 3.928, 12.098], [0.083, 6.417, 8.205], [1.672, 10.006, 9.694], [8.781, 2.547, 8.166], [7.335, 8.422, 10.894], [0.891, 6.046, 10.66], [2.538, 9.359, 13.959], [3.485, 9.256, 12.641], [0.452, 0.403, 6.038], [0.709, 2.421, 12.642], [10.4, 6.648, 6.595], [6.131, 1.59, 6.719], [9.854, 8.195, 10.155], [9.263, 8.254, 12.67], [1.228, 3.154, 5.644], [1.239, 3.793, 13.348], [7.602, 1.926, 7.278], [0.953, 1.858, 6.605], [8.857, 10.499, 11.318], [5.069, 4.354, 6.088], [8.806, 5.826, 9.959], [4.81, 8.671, 10.447], [7.385, 2.358, 11.819], [2.431, 1.623, 7.214], [10.278, 2.245, 7.659], [1.749, 1.181, 12.339], [7.813, 1.157, 10.834], [3.51, 1.493, 8.407], [5.62, 2.829, 5.767], [5.017, 1.381, 7.873], [8.85, 8.81, 16.31], [6.715, 3.857, 11.705], [8.871, 6.285, 6.109], [2.397, 5.692, 11.132], [1.221, 0.437, 10.973], [7.275, 6.494, 6.45], [7.374, 9.032, 16.873], [8.851, 8.855, 11.272], [2.263, 4.556, 7.705], [8.531, 4.134, 8.034], [6.402, 0.384, 10.56], [10.399, 9.663, 6.971], [6.222, 5.468, 5.695], [3.064, 0.186, 9.216], [1.448, 8.19, 14.152], [7.186, 9.444, 7.031], [9.393, 3.996, 17.712], [3.974, 10.237, 23.547], [3.932, 6.958, 19.768], [9.258, 7.952, 19.449], [9.211, 2.591, 21.545], [7.471, 7.797, 23.501], [7.476, 10.24, 23.549], [5.722, 3.838, 23.129], [5.565, 2.927, 19.522], [7.473, 1.18, 22.024], [0.405, 1.359, 19.773], [7.336, 1.443, 19.805], [3.972, 2.544, 23.496], [8.635, 4.275, 14.496], [3.977, 6.425, 22.023], [9.224, 0.061, 21.735], [5.239, 3.334, 14.74], [3.971, 4.988, 23.555], [0.395, 6.594, 19.954], [2.217, 2.584, 21.544], [0.477, 4.984, 23.559], [9.219, 7.838, 21.544], [5.726, 0.062, 21.732], [7.456, 3.881, 19.394], [0.54, 3.811, 19.584], [7.582, 9.076, 19.556], [2.325, 2.65, 19.406], [7.517, 6.628, 19.825], [3.654, 1.386, 15.954], [5.726, 9.09, 23.121], [5.719, 2.588, 21.541], [3.816, 5.242, 17.93], [7.472, 4.989, 23.559], [9.224, 2.683, 19.277], [9.237, 7.515, 15.438], [0.467, 2.542, 23.5], [9.221, 3.839, 23.134], [5.768, 7.817, 19.234], [5.725, 5.309, 21.739], [4.108, 1.596, 19.95], [7.474, 6.428, 22.029], [5.773, 6.034, 18.126], [2.424, 3.595, 17.52], [2.227, 9.086, 23.122], [0.477, 6.422, 22.027], [7.124, 0.057, 18.29], [2.379, 3.353, 14.466], [2.233, 7.834, 21.537], [7.466, 2.546, 23.502], [3.981, 7.795, 23.495], [9.225, 5.312, 21.747], [2.035, 7.737, 19.401], [3.973, 1.176, 22.022], [0.708, 10.492, 18.268], [9.322, 6.472, 18.015], [0.491, 9.132, 19.79], [2.496, 0.97, 18.23], [0.482, 7.793, 23.494], [3.887, 4.11, 19.681], [2.225, 5.306, 21.737], [9.224, 9.091, 23.127], [3.554, 9.228, 15.264], [2.241, 9.09, 17.912], [0.475, 10.233, 23.552], [7.682, 5.306, 18.0], [3.945, 10.163, 17.291], [4.687, 8.187, 17.293], [2.222, 0.058, 21.733], [0.472, 1.174, 22.026], [2.223, 3.838, 23.129], [8.733, 2.438, 15.006], [5.726, 7.837, 21.537], [5.237, 9.833, 18.897], [1.946, 6.147, 18.07], [5.628, 5.197, 15.049], [5.652, 6.886, 14.379], [4.508, 7.559, 15.589], [5.225, 3.497, 17.545], [2.228, 4.545, 12.282], [7.337, 4.98, 15.92], [2.139, 2.41, 16.108], [4.061, 3.053, 13.236], [4.03, 5.681, 15.983], [9.813, 9.02, 17.635], [5.113, 2.341, 16.223], [7.583, 4.612, 12.888], [9.488, 1.218, 15.95], [8.961, 1.132, 17.737], [5.853, 0.942, 16.988], [10.178, 8.403, 14.147], [0.293, 5.258, 18.448], [0.041, 4.63, 14.001]]}, "structure_after_r2SCAN": {"cell_angstrom": [10.5, 10.5, 29.0], "elements": "O O O O O O Si O O O O Si O Si O O O O O O Si Si O O O Si O O Si Si O O Si O O O Si Si O O O Si O Si O Si O O O O O Si Si Si O O Si Si O Si O Si O Si O O O Si O O O Si O O O Hf O O O Hf Hf Hf O O O Hf Hf O O O O O O O O O O O Hf O O Hf O Hf O Hf O O Hf Hf O O Hf O O Hf Hf Hf O O O O O Hf Hf Hf O O O O O O Hf O O O Hf Hf O O Hf Hf O O O O Ga O Ga O O O Ga Ga O O Al O Al O O Ga Ga O", "tags": "10001101011011010100010001101011110100110100101110011000110110110010001012112222121121221212222111111221211221212112211222212111121221121112221211111111111111111111", "positions_angstrom": [[3.171, 1.738, 12.185], [0.661, 9.747, 8.417], [6.392, 0.08, 6.152], [7.056, 6.276, 8.042], [1.576, 0.238, 13.593], [6.742, 4.383, 10.067], [3.548, 4.322, 8.664], [0.552, 1.336, 16.22], [1.014, 5.761, 5.794], [2.159, 8.593, 10.281], [9.246, 10.06, 15.079], [2.032, 4.522, 6.093], [3.21, 6.878, 11.829], [6.203, 9.32, 10.108], [0.21, 8.219, 6.299], [8.568, 1.907, 9.621], [8.786, 9.761, 7.142], [3.356, 5.363, 9.857], [6.623, 9.384, 8.566], [3.448, 2.837, 9.311], [7.683, 5.137, 8.973], [3.452, 8.36, 11.242], [4.848, 4.446, 7.694], [6.923, 8.059, 6.216], [3.56, 4.6, 5.441], [10.142, 6.664, 9.738], [5.047, 3.947, 11.94], [0.083, 6.417, 8.205], [1.668, 10.002, 9.666], [8.781, 2.547, 8.166], [7.277, 8.421, 10.905], [0.86, 6.106, 10.658], [2.491, 9.404, 13.851], [3.439, 9.314, 12.538], [0.452, 0.403, 6.038], [0.609, 2.441, 12.514], [10.4, 6.648, 6.595], [6.131, 1.59, 6.719], [9.762, 8.221, 10.044], [9.316, 8.201, 12.544], [1.228, 3.154, 5.644], [1.134, 3.815, 13.219], [7.602, 1.926, 7.278], [0.953, 1.858, 6.605], [8.791, 10.502, 11.315], [5.069, 4.354, 6.088], [8.798, 5.808, 9.976], [4.777, 8.634, 10.377], [7.304, 2.375, 11.784], [2.431, 1.623, 7.214], [10.278, 2.245, 7.659], [1.656, 1.2, 12.248], [7.756, 1.164, 10.814], [3.51, 1.493, 8.407], [5.62, 2.829, 5.767], [5.017, 1.381, 7.873], [8.709, 8.846, 16.091], [6.613, 3.858, 11.626], [8.871, 6.285, 6.109], [2.37, 5.726, 11.084], [1.14, 0.422, 10.909], [7.275, 6.494, 6.45], [7.222, 9.084, 16.615], [8.804, 8.86, 11.21], [2.263, 4.556, 7.705], [8.531, 4.134, 8.034], [6.346, 0.382, 10.547], [10.399, 9.663, 6.971], [6.222, 5.468, 5.695], [3.064, 0.186, 9.216], [1.436, 8.213, 14.092], [7.186, 9.444, 7.031], [9.288, 4.03, 17.468], [3.854, 10.263, 23.315], [3.809, 6.97, 19.557], [9.144, 7.974, 19.225], [9.09, 2.616, 21.313], [7.35, 7.823, 23.269], [7.356, 10.266, 23.318], [5.601, 3.864, 22.897], [5.429, 2.94, 19.29], [7.353, 1.205, 21.792], [0.266, 1.374, 19.546], [7.242, 1.451, 19.598], [3.852, 2.57, 23.264], [8.55, 4.332, 14.369], [3.856, 6.45, 21.791], [9.103, 0.086, 21.504], [5.115, 3.381, 14.548], [3.851, 5.013, 23.323], [0.286, 6.601, 19.724], [2.096, 2.61, 21.312], [0.356, 5.01, 23.327], [9.098, 7.864, 21.312], [5.605, 0.087, 21.5], [7.336, 3.879, 19.15], [0.419, 3.833, 19.344], [7.465, 9.08, 19.325], [2.2, 2.697, 19.181], [7.408, 6.637, 19.601], [3.559, 1.403, 15.756], [5.606, 9.115, 22.89], [5.599, 2.613, 21.309], [3.707, 5.277, 17.689], [7.351, 5.015, 23.327], [9.098, 2.702, 19.034], [9.144, 7.528, 15.28], [0.346, 2.568, 23.268], [9.1, 3.865, 22.902], [5.646, 7.837, 19.024], [5.605, 5.334, 21.507], [3.992, 1.612, 19.708], [7.353, 6.453, 21.797], [5.658, 6.056, 17.924], [2.314, 3.626, 17.302], [2.107, 9.112, 22.89], [0.357, 6.447, 21.795], [7.022, 0.079, 18.083], [2.248, 3.365, 14.342], [2.112, 7.859, 21.305], [7.346, 2.572, 23.27], [3.86, 7.821, 23.263], [9.104, 5.338, 21.515], [1.927, 7.744, 19.169], [3.853, 1.201, 21.79], [0.6, 10.5, 18.068], [9.211, 6.503, 17.795], [0.378, 9.135, 19.57], [2.363, 1.017, 18.006], [0.362, 7.818, 23.262], [3.768, 4.136, 19.456], [2.105, 5.332, 21.505], [9.104, 9.116, 22.895], [3.534, 9.295, 15.125], [2.135, 9.126, 17.715], [0.354, 10.259, 23.32], [7.562, 5.336, 17.802], [3.844, 10.206, 17.117], [4.55, 8.186, 17.138], [2.101, 0.084, 21.501], [0.352, 1.2, 21.794], [2.102, 3.864, 22.897], [8.649, 2.488, 14.808], [5.606, 7.862, 21.305], [5.138, 9.854, 18.698], [1.829, 6.171, 17.827], [5.549, 5.238, 14.802], [5.61, 6.951, 14.197], [4.46, 7.591, 15.418], [5.082, 3.548, 17.327], [2.193, 4.526, 12.181], [7.207, 5.004, 15.749], [2.025, 2.389, 15.942], [3.92, 3.112, 13.068], [3.946, 5.719, 15.745], [9.643, 9.088, 17.435], [4.998, 2.385, 16.017], [7.424, 4.661, 12.814], [9.374, 1.237, 15.731], [8.804, 1.19, 17.495], [5.74, 1.028, 16.851], [10.169, 8.401, 14.043], [0.179, 5.283, 18.201], [-0.059, 4.691, 13.819]]}, "run_times": ["melt and quench of 2 cells with the learned potential PET-MAD, 64 runs (164 atoms): 2,758 to 4,999 s each on 4 vCPUs (AMD EPYC, Intel Xeon).", "r²SCAN relaxation, 128 runs (164 atoms): 114 to 558 s each on 16 vCPUs (AMD EPYC, Intel Xeon).", "HSE06 single point, 4 runs (164 atoms): 427 to 525 s each on 16 vCPUs (AMD EPYC)."]}